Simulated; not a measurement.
{"formula": "Cs3TlSb2", "space_group": "Ibam", "property": "electric field gradients and quadrupole couplings", "method": {"name": "r²SCAN+rVV10", "program": "dft", "known_error": "In our tests on 74 crystals, 83 quadrupole couplings of various elements lay typically 10% from the measured ones, and within 25% four times in five, though small ones can be far off."}, "notes": ["The gradients are for atoms at rest. Vzz is the tensor's principal value of largest size. A coupling is the size of eQVzz/h, for the isotope's tabulated quadrupole moment Q (Stone, IAEA, INDC(NDS)-0833, 2021). A site's number counts its element's sites in the structure's order.", "Spin–orbit coupling is left out, which can move the gradients at and beside Tl and Sb. In our tests it moved some heavy elements' by next to nothing, and Bi's in Bi₂Se₃ by over half.", "We haven't compared a gradient at Tl with measurement, so the known error doesn't cover it.", "The remaining notes are on the crystal's structure and ground state.", "Without spin–orbit coupling, a narrow gap in r²SCAN+rVV10 of a compound of Sb, Te, Hg or Tl can be too wide as well as too narrow."], "values": {"sites": {"Cs1": {"Vzz_1e21_V_per_m2": -11.9, "asymmetry": 0.26, "isotope": "133Cs", "quadrupole_coupling_size_MHz": 0.986, "highest_NQR_line_MHz": 0.21}, "Cs2": {"Vzz_1e21_V_per_m2": -9.0, "asymmetry": 0.62, "isotope": "133Cs", "quadrupole_coupling_size_MHz": 0.747, "highest_NQR_line_MHz": 0.154}, "Tl": {"Vzz_1e21_V_per_m2": 0.92, "asymmetry": 0.04}, "Sb": {"Vzz_1e21_V_per_m2": -32.8, "asymmetry": 0.22, "Vzz_axis": "at 88° to its shortest bond (to Tl)", "isotope": "121Sb", "quadrupole_coupling_size_MHz": 431, "highest_NQR_line_MHz": 128}}}, "structure": {"cell": {"a": 8.884, "b": 16.286, "c": 7.764}, "sites": [["Cs", "4a", 0, 0, 0.25], ["Cs", "8j", 0.2191, 0.3317, 0], ["Tl", "4b", 0.5, 0, 0.25], ["Sb", "8j", 0.1828, 0.598, 0]], "relaxed_in": "r²SCAN+rVV10", "starting_structure": "a calculated one from the Alexandria database"}, "ground_state": {"method": "r²SCAN+rVV10", "program": "dft", "energy_above_hull_meV_per_atom": 29, "magnetic_order": "none"}, "notes_on_the_results": {"notes": ["By Löwdin's projections, Sb's p orbital along the axis of Vzz holds 1.44 electrons, and the two across it 1.12 each on average. These counts move charge from anions to cations, so they compare only between sites with like neighbours, and to about 0.03 electron. In our tests such counts followed large changes of a gradient, but not always those of about 10%."]}, "run_times": {"this_property": ["r²SCAN+rVV10 single point with electric field gradients (12 atoms, 75 k-points): 66 s on 4 vCPUs (Intel Xeon).", "r²SCAN+rVV10 single point (12 atoms, 75 k-points): 65 s on 4 vCPUs (Intel Xeon).", "Together these used 8.7 vCPU-minutes."]}}